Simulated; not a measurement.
{"formula": "Ta4Mn5Al", "space_group": "P4/mmm", "property": "relaxed structure and formation energy", "method": {"name": "r²SCAN", "program": "dft", "known_error": "On magnetic metals in our tests, it missed measured formation enthalpies by 0.08 eV per atom and volumes by 2% on average. Its competing phases and elements may have used any of our builds. Put on one zero, their energies agreed within 0.13 meV per atom in nine of ten, but about one magnetic run in fifty ended in another state."}, "notes": ["A learned potential took the relaxation's first steps, and DFT finished it. No distortion of lower symmetry was looked for, except any that an order of spins or orbitals brings, so the crystal may be unstable against one.", "The values with spin–orbit coupling rest on a further run, with no atom moved and the spins started along c. All the others leave it out.", "The hull is built from a list of measured and predicted phases of these elements, in the same method. Most of those were relaxed by a learned potential and then loosely by DFT, which in a few left the potential's cell as it was.", "In our tests the cohesive energies of 22 transition metals missed by 0.4 eV per atom on average, and a compound carries its elements' errors in proportion.", "The states at the Fermi level are averaged over about 0.1 eV.", "A label such as Ta1 counts that element's sites, in the structure's order.", "The formation energy is relative to bcc Ta, antiferromagnetic δ-Mn (lower in r²SCAN than its usual form) and fcc Al.", "Our list of phases has no other structure of this formula, so none was compared.", "r²SCAN can give a metal moments that are too large, or that the real one lacks, and can choose the wrong order.", "r²SCAN's large moments on Mn made several metals' volumes over 5% too large in our tests."], "structure": {"cell": {"a": 3.054, "c": 15.536}, "sites": [["Ta", "2g", 0, 0, 0.0975], ["Ta", "2g", 0, 0, 0.2932], ["Mn", "1c", 0.5, 0.5, 0], ["Mn", "2h", 0.5, 0.5, 0.1969], ["Mn", "2h", 0.5, 0.5, 0.4007], ["Al", "1b", 0, 0, 0.5]], "relaxed_in": "r²SCAN", "before_relaxation": {"source": "a calculated one from the Alexandria database", "space_group": "P4/mmm", "cell": {"a": 3.064, "c": 14.954}, "sites": [["Ta", "2g", 0, 0, 0.1026], ["Ta", "2g", 0, 0, 0.3084], ["Mn", "1c", 0.5, 0.5, 0], ["Mn", "2h", 0.5, 0.5, 0.2038], ["Mn", "2h", 0.5, 0.5, 0.4061], ["Al", "1b", 0, 0, 0.5]]}}, "values": {"formation_energy_eV_per_atom": -0.126, "energy_above_hull_meV_per_atom": 54, "cohesive_energy_eV_per_atom": 5.28, "band_gap_eV": 0.0, "states_at_fermi_level_per_eV_per_atom": 0.28, "unenhanced_sommerfeld_coefficient_mJ_per_K2_per_mol_of_atoms": 0.66, "density_g_per_cm3": 11.75, "volume_Å3_per_atom": 14.49, "magnetic_order": "ferromagnetic", "kind_of_order_is_decided_in_this_method": true, "net_moment_μB_per_formula_unit": 5.67, "formation_energy_with_spin_orbit_eV_per_atom": -0.136, "band_gap_with_spin_orbit_eV": 0.0, "states_at_fermi_level_with_spin_orbit_per_eV_per_atom": 0.3, "dimensions_of_bonding": 3, "is_polar": false, "nearest_neighbours_Å": {"Ta–Mn": 2.63, "Mn–Al": 2.65}, "neighbours": {"Ta1": "8 Mn (4 at 2.64 and 4 at 2.65 Å) and 6 Ta (1 at 3.03, 1 at 3.04 and 4 at 3.05 Å)", "Ta2": "8 Mn (4 at 2.63 and 4 at 2.73 Å) and 5 Ta (1 at 3.04 and 4 at 3.05 Å)", "Mn1": "8 Ta at 2.64 Å and 6 Mn (4 at 3.05 and 2 at 3.06 Å)", "Mn2": "8 Ta (4 at 2.63 and 4 at 2.65 Å) and 5 Mn (4 at 3.05 and 1 at 3.06 Å)", "Mn3": "4 Al at 2.65 Å, 4 Ta at 2.73 Å and 6 Mn (4 at 3.05, 1 at 3.08 and 1 at 3.17 Å)", "Al": "8 Mn at 2.65 Å and 4 Al at 3.05 Å"}, "shortest_distances_of_other_pairs_Å": {"Ta–Al": 3.21}, "lowest_mixture_of_other_formulas": [{"formula": "Ta2Mn3Al", "space_group": "P6_3/mmc", "share_of_atoms": 0.6, "formation_energy_eV_per_atom": -0.214, "structure_is_by_analogy": true}, {"formula": "TaMn", "space_group": "Pm-3m", "share_of_atoms": 0.4, "formation_energy_eV_per_atom": -0.131, "structure_is_by_analogy": true}], "energy_above_that_mixture_meV_per_atom": 54}, "notes_on_the_results": {"notes": ["Its electrons could fill whole bands, but these overlap the next by at least 1.59 eV."]}, "run_times": {"relaxation_and_ground_state": ["The learned potential PET-OMat, first guess at the structure, which DFT may not use (10 atoms): 7 s on 4 vCPUs (Intel Xeon).", "r²SCAN single point, 24 runs: from 11 s (10 atoms, 324 k-points, light settings) to 36 s (10 atoms, 324 k-points, spin-polarised, light settings) on 4 vCPUs (AMD EPYC), summing to 9.2 min.", "r²SCAN single point, 18 runs (spin-polarised): from 12 s (10 atoms, 676 k-points) to 71 s (40 atoms, 128 k-points, light settings) on 16 vCPUs (AMD EPYC), summing to 6.1 min.", "r²SCAN relaxation, 10 runs (spin-polarised): from 16 s (10 atoms, 288 k-points, 6 steps) to 2.1 min (40 atoms, 84 k-points, 6 steps) on 16 vCPUs (AMD EPYC), summing to 5.8 min.", "r²SCAN single point (20 atoms, 200 k-points, spin-polarised, light settings): 20 s on 16 vCPUs (AMD EPYC).", "r²SCAN single point (10 atoms, 288 k-points, spin-polarised, light settings): 53 s on 4 vCPUs (AMD EPYC).", "r²SCAN single point with band energies (10 atoms, 576 k-points, bands at 162 k-points, spin-polarised): 17 s on 16 vCPUs (AMD EPYC).", "r²SCAN single point with density of states (10 atoms, 162 k-points, 1,296-point k-mesh for the density of states, spin-polarised): 18 s on 16 vCPUs (AMD EPYC).", "r²SCAN+SOC single point with density of states (10 atoms, 162 k-points, 1,296-point k-mesh for the density of states): 33 s on 16 vCPUs (AMD EPYC).", "Together these used 4.3 vCPU-hours."]}}